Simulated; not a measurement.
{"subject": "a clean grain boundary", "material": "Ir (fcc)", "boundary": "Σ11 (441)/(-2-25)[1-10] asymmetric tilt boundary", "method": "Plane-wave PAW DFT in our DFT code, at 0 K, without vibrations or spin–orbit coupling. The cell is a periodic bicrystal of 76 atoms, with two equivalent boundaries about 13 Å apart. r²SCAN relaxed its atoms (to 0.01 eV/Å, from a shaken start in place of the program's test for saddles) and its third vector, with the other two held at r²SCAN's bulk lattice. The boundary's energy is the bicrystal's excess over the perfect crystal, on the same k-points in the plane. The work of separation is the energy to part one boundary into two faces in the same repeat, so it has no plastic work and no larger reconstruction. The faces are as the cut leaves them, and may keep part of the boundary. r²SCAN relaxed the faces on a coarser mesh, and their energy is on the bicrystal's. The values in PBEsol and RPBE are single points on r²SCAN's structures, scaled evenly to each method's own bulk volume. The bicrystal's mesh has 88 k-points, a Gaussian smearing of 0.15 eV is extrapolated to none, and the smooth cutoff's middle is 570 eV in r²SCAN, 450 eV in PBEsol and 450 eV in RPBE. The search for lower electronic states was on for these energies.", "search": "Potentials only proposed the structures. 1,749 trials, many with annealing, varied the grains' slide and the boundary's number of atoms, in repeats of up to 2 coincidence cells. Most ran on the learned potential NEP89, and the learned potential PET-MAD ranked the best. The first two searches, which were independent, ended on the same energy. r²SCAN relaxed 5 candidates, and this is the lowest that ended soundly, or the simplest within 0.003 J/m² plus 0.7% of it. The cut is the weakest that the potential found among 62 flat and wavy ones, with the two weakest compared in r²SCAN.", "lab_check": "This sort missed its lab check, of clean boundaries in metals. The median of three of our higher-energy boundaries stood for a polycrystal. The energies were measured hot, and ours are at 0 K. Works of separation are unchecked.", "our_tests": "These are of samples from all our crystals. Of 62 boundaries searched again, about three times as long and from other seeds, 4 fell by 3 to 5% in energy and no other by over 1%. In 30, grains 1.7 times as thick changed the energy by 1.3% on average (at most 6.5%), and the excess volume by 0.03 Å (10% of its mean). Relaxing 13 again, with no symmetry and the program's own tolerances and test for saddles, left 12 within 0.5%, while one grain of the other transformed. On six, VASP's r²SCAN was within 3% of our DFT code's in the work of separation, and in the energy within 4%, or 0.003 J/m² for a twin of 0.02.", "geometry": {"disorientation_deg": 50.5, "lower_grain's_directions": {"x": "[1-10]", "y": "[11-8]"}, "r²SCAN_lattice_constants_A": [3.845, 3.845, 3.845], "in_series": ["the misorientation of the (113) twin, on other planes through [1-10], at 54.7° (the plane's inclination to (113))"]}, "boundary_energy_J_m2": {"r²SCAN": 1.451, "PBEsol": 1.563, "RPBE": 1.322}, "work_of_separation_J_m2": {"r²SCAN": 4.66, "PBEsol": 4.95, "RPBE": 3.77}, "agreement": "The methods agree on the sign of the boundary's energy, and span 17% of r²SCAN's value. The methods agree on the sign of the work of separation, and span 25% of r²SCAN's value.", "r²SCAN_form": {"about": "A bond joins atoms within 3.28 Å. An atom is disturbed if its nearest shells, of twelve or more atoms, lie, as a root mean square, over a tenth of the shortest bond from their places in either grain. A hole's radius is the distance from its middle to the nearest nucleus. Counts are for one boundary.", "excess_volume_A3_per_A2": 0.26, "repeat_in_coincidence_cells": 1, "repeat's_area_A2": 42.5, "the_boundary's_plane_is": "no mirror or glide plane", "disturbed_atoms_per_nm2": 33.0, "net_bonds_missing_per_nm2": 21.2, "bonds_cut_in_separation_per_nm2": 35.3, "shortest_distances_A": {"bicrystal": {"Ir–Ir": 2.45}, "bulk": {"Ir–Ir": 2.72}}, "roomiest_hole's_radius_A": {"bicrystal": 2.11, "bulk": 1.92}}, "r²SCAN_sites": {"about": "The 12 most disturbed of the boundary's unlike sites, and then the bulk's.", "columns": ["element", "height_over_the_boundary_A", "in_each_repeat", "bonds", "shortest_bond_A", "mean_bond_A", "voronoi_volume_A3", "bader_charge_e"], "rows": [["Ir", 0.13, 1, 11, 2.61, 2.73, 14.8, -0.01], ["Ir", 1.35, 1, 10, 2.68, 2.72, 15.6, 0.03], ["Ir", -1.13, 1, 12, 2.71, 2.75, 14.7, -0.06], ["Ir", 0.12, 1, 10, 2.45, 2.69, 14.9, -0.01], ["Ir", 0.5, 1, 12, 2.6, 2.82, 15.7, 0.01], ["Ir", 1.94, 1, 11, 2.62, 2.67, 13.9, -0.03], ["Ir", 0.18, 1, 9, 2.5, 2.67, 15.5, 0.0], ["Ir", 2.72, 1, 11, 2.67, 2.72, 15.0, -0.01], ["Ir", -1.85, 1, 10, 2.5, 2.68, 14.7, -0.02], ["Ir", -1.43, 1, 11, 2.71, 2.73, 15.2, 0.02], ["Ir", -2.32, 1, 10, 2.45, 2.65, 14.6, 0.02], ["Ir", -0.72, 1, 11, 2.68, 2.72, 15.0, -0.03], ["Ir", "bulk", null, 12, 2.72, 2.72, 14.2, 0.0]]}, "r²SCAN_other_forms": [{"repeat_in_coincidence_cells": 1, "boundary_energy_J_m2": 1.474, "excess_volume_A3_per_A2": 0.27}, {"repeat_in_coincidence_cells": 1, "boundary_energy_J_m2": 1.494, "excess_volume_A3_per_A2": 0.27}], "r²SCAN_structure": {"about": "The relaxed bicrystal, in Cartesian Å. One boundary lies at z = 12.98, and the other at about -1.", "cell": [[2.719, 0.0, 0.0], [0.0, 15.618, 0.0], [0.0, -5.491, 25.961]], "atoms": ["Ir 2.04 13.71 0.12", "Ir 0.68 3.84 0.42", "Ir 2.04 9.80 0.84", "Ir 0.68 0.11 1.30", "Ir 2.04 6.03 1.44", "Ir 0.68 11.98 1.75", "Ir 2.04 2.25 2.14", "Ir 0.68 8.14 2.45", "Ir 2.04 14.07 2.84", "Ir 0.68 4.40 3.11", "Ir 2.04 10.30 3.44", "Ir 0.68 0.61 3.86", "Ir 2.04 6.51 4.16", "Ir 0.68 12.41 4.48", "Ir 2.04 2.75 4.82", "Ir 0.68 8.63 5.13", "Ir 2.04 -1.07 5.48", "Ir 0.68 4.87 5.81", "Ir 2.04 10.74 6.16", "Ir 0.68 1.07 6.49", "Ir 2.04 6.99 6.84", "Ir 0.68 12.87 7.14", "Ir 2.04 3.21 7.49", "Ir 0.68 9.11 7.81", "Ir 2.04 -0.61 8.11", "Ir 0.68 5.32 8.53", "Ir 2.04 11.22 8.86", "Ir 0.68 1.55 9.13", "Ir 2.04 7.47 9.51", "Ir 0.68 13.37 9.83", "Ir 2.04 3.64 10.22", "Ir 0.68 9.59 10.53", "Ir 2.04 -0.11 10.66", "Ir 0.68 5.81 11.13", "Ir 2.04 11.78 11.55", "Ir 0.68 1.91 11.85", "Ir 2.04 7.85 12.26", "Ir 2.04 -0.29 13.10", "Ir 0.68 9.99 13.11", "Ir 0.68 4.34 13.16", "Ir 0.68 -2.48 13.48", "Ir 2.04 2.28 14.16", "Ir 0.68 6.81 14.33", "Ir 2.04 11.31 14.92", "Ir 0.68 0.23 15.28", "Ir 2.04 4.70 15.40", "Ir 0.68 9.15 15.70", "Ir 2.04 -1.95 16.06", "Ir 0.68 2.58 16.51", "Ir 2.04 7.06 16.69", "Ir 0.68 11.58 17.19", "Ir 2.04 0.46 17.58", "Ir 0.68 4.93 17.78", "Ir 2.04 9.41 18.04", "Ir 0.68 -1.68 18.43", "Ir 2.04 2.84 18.87", "Ir 0.68 7.29 19.06", "Ir 2.04 -3.81 19.50", "Ir 0.68 0.72 19.88", "Ir 2.04 5.20 20.15", "Ir 0.68 9.66 20.35", "Ir 2.04 -1.45 20.74", "Ir 0.68 3.07 21.24", "Ir 2.04 7.54 21.42", "Ir 0.68 -3.55 21.87", "Ir 2.04 0.98 22.23", "Ir 0.68 5.42 22.52", "Ir 2.04 9.90 22.64", "Ir 0.68 -1.19 23.01", "Ir 2.04 3.32 23.60", "Ir 0.68 7.85 23.77", "Ir 2.04 -3.01 24.45", "Ir 2.04 5.78 24.77", "Ir 2.04 0.14 24.82", "Ir 0.68 -5.20 24.83", "Ir 0.68 2.28 25.67"]}, "run_times": ["search for the boundary's low forms, on the learned potential NEP89 (in LAMMPS) and the learned potential PET-MAD, 2 runs: 853 to 877 s each on 16 vCPUs (AMD EPYC).", "r²SCAN relaxation of the bulk, in our DFT code (1 atoms): 14 s on 16 vCPUs (AMD EPYC).", "r²SCAN relaxation of one form of the boundary, with single points of it and of the perfect crystal, in our DFT code, 5 runs (76 to 80 atoms): 499 to 569 s each on 16 vCPUs (AMD EPYC).", "r²SCAN single points of the bicrystal and the perfect crystal, in our DFT code, in which at least one calculation stopped for want of memory, 3 runs: 1,251 to 1,521 s each on 16 vCPUs (AMD EPYC).", "r²SCAN single points of the bicrystal and the perfect crystal, in our DFT code, 3 runs (76 atoms): 2,180 to 2,868 s each on 32 vCPUs (AMD EPYC, Intel Xeon).", "search for the weakest cut, on the learned potential PET-MAD (76 atoms): 104 s on 16 vCPUs (AMD EPYC).", "r²SCAN relaxation and single point of the cleaved cell, in our DFT code, 2 runs (76 atoms): 2,360 to 2,449 s each on 16 vCPUs (AMD EPYC).", "PBEsol relaxation of the bulk, in our DFT code (1 atoms): 16 s on 16 vCPUs (AMD EPYC).", "PBEsol single points of the bicrystal and the perfect crystal, in our DFT code (39 atoms): 1,281 s on 16 vCPUs (AMD EPYC).", "PBEsol single point of the cleaved cell, in our DFT code (76 atoms): 569 s on 16 vCPUs (AMD EPYC).", "RPBE relaxation of the bulk, in our DFT code (1 atoms): 12 s on 16 vCPUs (AMD EPYC).", "RPBE single points of the bicrystal and the perfect crystal, in our DFT code (39 atoms): 1,429 s on 16 vCPUs (AMD EPYC).", "RPBE single point of the cleaved cell, in our DFT code (76 atoms): 665 s on 16 vCPUs (AMD EPYC)."]}